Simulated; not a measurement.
{"formula": "Tb3Al2", "space_group": "P4_2/mnm", "property": "surface energy and work function", "of": {"face": "(0 0 1)", "terminations": ["Al, with Tb at 0.43 Å beneath it as cut", "2 Tb, with Al at 1.48 Å beneath it as cut"]}, "method": {"name": "r²SCAN on a slab", "program": "our DFT code", "known_error": "In our r²SCAN tests on four faces of Fe and Ni, work functions were 0.25 to 1.0 eV too low, and Fe's mean surface energy matched measurement; other magnets' are untested."}, "notes": ["The slab was started in the crystal's magnetic order, and no other was tried at the face.", "The surface stress is rough: in our test on one face of a metal, it went from 0.8 to 1.9 N/m with the mesh and the thickness.", "The cut breaks 20.5 Tb–Tb (3.53 to 3.86 Å), 17.6 Tb–Al (3.08 to 3.24 Å) and 2.9 Al–Al (2.95 Å) bonds per nm², for the two new faces together.", "The slab's two sides differ, so its energy and stress are their means, and any pair of numbers is in the order of the terminations.", "The slab is bare and stoichiometric. A learned potential (PET-OMat) chose its cut and starting positions, from which r²SCAN relaxed it, with its middle held. A reconstruction may have been missed, and no other thickness was tried.", "The remaining notes are on the crystal's structure and ground state.", "Tb is calculated as trivalent, with its 4f electrons held in the core, so their moment and levels are left out. Its PAW file is pslibrary's, regenerated with an added f projector that was set by agreement with VASP."], "caution": "The crystal's structure or ground state is in some doubt; see the notes after the results.", "values": {"mean_surface_energy_J_per_m2": 1.18, "work_function_eV": [3.29, 2.85], "mean_tensile_surface_stress_averaged_over_directions_N_per_m": 1.0, "outer_atoms_move_out_from_slab_middle_A": [{"Al": -0.35}, {"Tb": -0.08}]}, "structure": {"cell": {"a": 8.259, "c": 7.63}, "sites": [["Tb", "4d", 0, 0.5, 0.25], ["Tb", "4f", 0.1507, 0.1507, 0], ["Tb", "4g", 0.2975, 0.7025, 0], ["Al", "8j", 0.382, 0.382, 0.1936]], "relaxed_in": "r²SCAN", "starting_structure": "a calculated one from the Materials Project", "slab": {"atoms": 40, "thickness_A": 15.3, "surface_cell": {"a": 8.26, "b": 8.26, "gamma": 90.0}}}, "ground_state": {"method": "r²SCAN", "program": "our DFT code", "energy_above_hull_meV_per_atom": 18, "magnetic_order_without_4f_moments": "antiferromagnetic"}, "notes_on_the_results": {"notes": ["The remaining notes are on the crystal's structure and ground state.", "Only some starts reach its moments, and DFT often gives such a metal moments that the real one lacks, so this one's may not be real. In the real crystal, ordered 4f spins can induce such weak moments, and set their order."]}, "run_times": {"this_property": ["The learned potential PET-OMat, first guess at the structure, which DFT may not use (20 atoms): 15 s on 4 vCPUs (AMD EPYC).", "The learned potential PET-OMat, screening and relaxations of candidate slabs, 4 runs: from 48 s (at most 96 atoms, 1 face) to 4.5 min (at most 96 atoms, 13 faces) on 16 vCPUs (AMD EPYC), summing to 8.4 min.", "Our DFT code, r²SCAN relaxation in a fixed cell, 4 runs (spin-polarised, cell with vacuum): from 7.8 min (40 atoms, 20 k-points, 5 steps) to 32 min (80 atoms, 15 k-points, 6 steps) on 16 vCPUs (Intel Xeon), summing to 69 min.", "Our DFT code, r²SCAN single point, 8 runs (spin-polarised): from 2.6 min (20 atoms, 441 k-points) to 56 min (80 atoms, 32 k-points, cell with vacuum) on 16 vCPUs, summing to 2.4 h.", "Together these used 59 vCPU-hours.", "These runs were for 4 cuts of its faces together."]}}